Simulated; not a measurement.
{"step": "SiH3Cl* → SiH2Cl* + H*", "covered_by": "O*, 16 in the cell, or 12.9 a nm²", "face": "tetragonal WSi₂(112)", "about": "Part of a network of reactions for the thermal atomic layer deposition of WSi2 on itself. The slab was cut from the crystal at rev-vdW-DF2's lattice (a = 3.226, c = 7.858 Å), and is 8.4 Å thick, with its lowest 57% of atoms held and Si outermost. In rev-vdW-DF2 it had the lowest surface energy of 19 endings of 9 low-index faces that aren't polar, each in its smallest cell, at chemical potentials midway between those of the film's equilibria with its two neighbouring solids. In rev-vdW-DF2's tests of this slab with Cl, CO and an adatom, a finer k-mesh than the energies' moved an energy of adsorption by up to 0.005 eV (0.3%), a wider cell (where the site was the same) by 0.04 eV (2.4%), and more held layers by 0.09 eV (5.5%), where the percentages are of those energies' mean size. Its outer atoms shift off their symmetric places, in patterns that lie within 0.02 eV a cell of one another. The film is taken to be this form of the crystal, though it may grow in another, or be amorphous.", "method": "Plane-wave PAW DFT in our DFT code. rev-vdW-DF2 made the structures and vibrations, from starts that learned potentials proposed, and r²SCAN+rVV10, optB88-vdW and RPBE are single points on those structures. optB88-vdW is close kin to rev-vdW-DF2, so their agreement shows little. RPBE has no dispersion, so it binds large fragments too weakly, to the slab and to each other. A star marks what is adsorbed. Energies are electronic, with no zero-point energy unless they say so. PET-MAD ran with D3 dispersion. The slab is W24Si60, with its lowest 48 atoms held, in a cell of 1.24 nm² by 25 Å, with a dipole correction. Its k-mesh is 2×2 shifted for structures and 3×3 for energies, which are extrapolated from a Gaussian smearing of 0.2 eV. Each energy had a search for lower electronic states. rev-vdW-DF2's also tested for a magnet, and the other methods have spin only where it found one. In a bond or a structure the slab's atoms are marked (s) and the layer's (l), and z is from the slab's highest atom under the layer alone. Atoms count as bonded within 1.22 times the sum of their covalent radii plus 0.1 Å, and hollows of different stacking aren't told apart. Wavenumbers are with the slab held still, so by the reduced mass the stretch of a bond to one of its atoms is too low, by up to about half where that atom is much the lighter. The layer is held still too, so the stretch of a heavy atom's bond to one of its light atoms can be several times too low. The layer's copies are spectators, and whatever the equation names is added to them. Every structure has that same count, which stay whole on the slab but are arranged anew, and its energy is taken against the layer alone, as its own search arranged it, which needn't be the lowest way. What is added can squeeze the spectators into the rest of a small cell, which can cost more than on a wide face at this coverage. Only a metal atom that is added, bare or in a complex, may bond to spectators, and not if one of its ligands is their like. Any other bond to one counts as another species, and so as another step. Whether such a layer would form, or last at a process's temperature, isn't tested here. Each reactant and product is at its lowest found, in a cell of its own with the whole layer. But SiH3Cl* was sought by landing the free molecule, so a lower form may lie behind a barrier. A path may pass through such a form, and the values still count from the given one.", "the_layer_alone_in_rev-vdW-DF2": {"copies_by_their_bonds": {"O to 2 Si": 12, "O to 2 Si and 1 W": 3, "O to 1 Si and 1 W": 1}, "copies_under_a_slab_atom": 3, "it_rebuilds_the_face": "It moves atoms of the slab by up to about 1.7 Å."}, "search": "The learned potential PET-MAD began 18 scans and 40 guesses with the bonds half made, tried tops in 112 further arrangements of the spectators, and refined the lowest. DFT tried 2 of its lowest paths, and a lower one may exist. Moves between sites, of the spectators too, are taken to be faster than the step.", "known_errors": ["Against 15 barriers of small molecules on Ru, Rh, Ir and NiAl, derived from measurements (three are those of functionals that match molecular beams, one of them RPBE), the mean absolute error was 0.41 eV (46% of the mean size) in rev-vdW-DF2, 0.50 (55%) in r²SCAN+rVV10, 0.35 (39%) in optB88-vdW and 0.16 (18%) in RPBE. On average rev-vdW-DF2 put the 7 from the gas 0.56 eV (77%) too low, the 5 splittings on the surface 0.29 eV (31%) too low and the 3 recombinations 0.28 eV (22%) too high. In rev-vdW-DF2, 29 differences between them of over 0.2 eV (0.87 on average) were 58% off, and 86% had the right sign. So rev-vdW-DF2 missed our pass mark (0.2 eV and 25%, with differences under 50% off and 85% right in sign). RPBE met it. Trends between faces are barely tested. No measured case had a halogen, a precursor or a large ligand, or was on Mo or a silicide.", "That check is of clean faces. Among spectators only two values were checked, water's binding among O on Ru and CO's barrier to burning among O on Rh (with 0.44 of a layer, against the measured 0.5), and the mean absolute error was 0.18 eV (20% of the mean size) in rev-vdW-DF2, 0.33 (37%) in r²SCAN+rVV10, 0.18 (21%) in optB88-vdW and 0.27 (30%) in RPBE. These are too few for a pass.", "A lower arrangement may exist. A fragment that is no step's reactant has seldom had such a start.", "Of 161 random states and tops on covered faces, a search twice as long from another seed found one lower by over 0.1 eV for 29 (18%), by 1.12 eV at most, and only a higher one for 25. It found one for 1 of the 2 that had none.", "In 14 random cases with no spin in the narrower cells, VASP's r²SCAN+rVV10 gave the saddles' heights over their two ends within 0.008 eV of this program's on average (1.0% of their mean size), and 0.04 eV at worst."], "outcome": "The top is a saddle that was converged on DFT's forces, with a negative curvature along its mode. DFT relaxations from its two sides gave the structures before and after it. Those could stop at 0.05 eV/Å, so either may be a shelf and no true minimum.", "top_above_the_reactants_eV": {"covered": {"rev-vdW-DF2": 1.24, "r²SCAN+rVV10": 1.18, "optB88-vdW": 1.3, "RPBE": 1.51, "range": "0.33 eV, 25% of their mean size (0.12 eV without RPBE)"}, "clean": {"rev-vdW-DF2": 0.29, "r²SCAN+rVV10": 0.32, "optB88-vdW": 0.38, "RPBE": 0.31}}, "top_above_the_free_molecule_eV": {"covered": {"rev-vdW-DF2": 0.75, "r²SCAN+rVV10": 0.7, "optB88-vdW": 0.71, "RPBE": 1.67, "range": "0.97 eV, 101% of their mean size (0.05 eV without RPBE)", "signs": "agree"}, "clean": {"rev-vdW-DF2": -0.04, "r²SCAN+rVV10": -0.02, "optB88-vdW": -0.01, "RPBE": 0.46}}, "top_above_the_products_eV": {"covered": {"rev-vdW-DF2": 1.39, "r²SCAN+rVV10": 1.5, "optB88-vdW": 1.41, "RPBE": 1.47, "range": "0.11 eV, 8% of their mean size (0.11 eV without RPBE)"}, "clean": {"rev-vdW-DF2": 1.47, "r²SCAN+rVV10": 1.68, "optB88-vdW": 1.54, "RPBE": 1.5}}, "reaction_energy_eV": {"covered": {"rev-vdW-DF2": -0.15, "r²SCAN+rVV10": -0.31, "optB88-vdW": -0.11, "RPBE": 0.04, "range": "0.35 eV, 230% of their mean size (0.20 eV without RPBE)", "signs": "differ, but only by RPBE's"}, "clean": {"rev-vdW-DF2": -1.18, "r²SCAN+rVV10": -1.35, "optB88-vdW": -1.16, "RPBE": -1.19}}, "rise_of_the_top_from_the_clean_face_eV": {"rev-vdW-DF2": 0.79, "r²SCAN+rVV10": 0.72, "optB88-vdW": 0.72, "RPBE": 1.21, "range": "0.49 eV, 57% of their mean size (0.07 eV without RPBE)", "signs": "agree"}, "rates": {"about": "By transition-state theory, at kT/h over the highest in free energy of the top and the two sides, with no tunnelling, diffusion or count of equivalent paths. Where two fragments meet, a constant is per site, and is to be multiplied by both coverages. The adsorbate's atoms vibrate harmonically on a rigid slab, with imaginary modes and those under 50 cm⁻¹ raised to that, which understates the entropy of what is loosely bound. They leave out the layer's own vibrations and the entropy of its arrangements.", "°C": [200, 300, 400], "forward": {"rev-vdW-DF2_zero_point_change_to_the_top_eV": -0.07, "rev-vdW-DF2_prefactor_over_the_top_at_300_°C_per_s": "9.3e+11", "log10_rate_constant_per_s": {"rev-vdW-DF2": [-0.5, 1.7, 3.3], "r²SCAN+rVV10": [0.1, 2.2, 3.7], "optB88-vdW": [-1.2, 1.1, 2.8], "RPBE": [-3.4, -0.7, 1.2], "range": [3.5, 2.9, 2.5], "range_without_RPBE": [1.3, 1.1, 0.9]}}, "backward": {"rev-vdW-DF2_zero_point_change_to_the_top_eV": -0.01, "rev-vdW-DF2_prefactor_over_the_top_at_300_°C_per_s": "9.6e+12", "log10_rate_constant_per_s": {"rev-vdW-DF2": [-1.8, 0.9, 2.7], "r²SCAN+rVV10": [-2.9, -0.1, 1.9], "optB88-vdW": [-2.0, 0.7, 2.5], "RPBE": [-2.6, 0.2, 2.1], "range": [1.1, 1.0, 0.8], "range_without_RPBE": [1.1, 1.0, 0.8]}}, "from_the_gas": {"about": "Of an ideal gas that is trapped at every collision, and then either leaves or takes this step, on 15 sites a nm². It assumes a free way to where the path begins, which may be a ready hole in the layer, so the real chance may be orders of magnitude lower.", "collisions_per_site_and_s_at_10_Pa": [9900.0, 9000.0, 8300.0], "log10_chance_per_collision_if_the_way_in_is_free": {"rev-vdW-DF2": [-11.6, -10.1, -9.0], "r²SCAN+rVV10": [-11.0, -9.6, -8.6], "optB88-vdW": [-11.2, -9.7, -8.7], "RPBE": [-21.4, -18.2, -15.9], "range": [10.4, 8.6, 7.3], "range_without_RPBE": [0.6, 0.5, 0.4]}}}, "in_rev-vdW-DF2": {"apart": {"SiH3Cl*": "Cl to 1 Si", "H*": "H to 1 W", "SiH2Cl*": "Si to 1 Si"}, "along_the_path": {"before": {"eV_against_the_top_on_the_structures_mesh": -1.21, "parting_Si1–H4_Å": 1.52, "bonded": "no bond to the slab"}, "top": {"eV_against_the_top_on_the_structures_mesh": 0.0, "parting_Si1–H4_Å": 2.07, "bonded": "Si to 1 Si; H to 1 Si; Cl to 1 Si"}, "after": {"eV_against_the_top_on_the_structures_mesh": -1.37, "parting_Si1–H4_Å": 3.22, "bonded": "Si to 1 Si; H to 1 Si and 1 W"}}, "at_the_top": {"bonds_to_the_slab_Å": {"Si1–Si(s)": [2.59], "H4–Si(s)": [1.58], "Cl5–Si(s)": [2.71]}, "own_bonds_Å": {"Si1–H2": 1.49, "Si1–H3": 1.5, "Si1–Cl5": 2.12}, "bader_charge_e": -0.4, "bader_charges_e": {"Si1": 1.99, "H2": -0.61, "H3": -0.6, "H4": -0.48, "Cl5": -0.7}, "work_function_eV": {"the_layer_alone": 5.9, "with_it": 5.56}, "wavenumbers_cm-1": "1084i 66 94 111 129 227 416 457 628 726 751 888 1751 2129 2190", "to_the_nearest_spectators_Å": ["H4–O(l) 2.89", "Si1–O(l) 2.96", "Cl5–O(l) 2.99"], "structure_Å": "Si1 0.00 0.00 2.07; H2 0.35 -1.23 2.83; H3 0.50 1.23 2.75; H4 0.35 -0.79 0.20; Cl5 -2.11 0.23 2.17; Si(s) 1.08 0.54 -0.23; Si(s) -3.35 0.18 -0.24; O(l) 1.91 -3.17 0.76; O(l) 2.48 0.79 0.66; O(l) -4.72 0.36 0.72"}}, "notes": ["SiH3Cl* is bound differently on the clean face (no bond to the slab), so the two faces' values are of unlike states.", "On the clean face, the saddle's mode hardly changes the reacting Si–H distance, so it's mainly another motion, such as a turn, a slide or an approach to the slab.", "The two faces' tops are bound in unlike ways, so their difference includes a change of path.", "In RPBE the reactant lies above the free molecule at this structure, so barriers and rates from that state mean little there."], "doubts": ["Some of these results are doubtful; see the notes after them."], "notes_on_the_results": {"doubts": ["SiH3Cl*, with the layer, moves an atom of the slab by about 1.68 Å, so it doesn't simply lie on the face as that was cut.", "On PET-MAD 14 of 112 starts of SiH3Cl* broke up, so it may split where it reaches the slab, as most of those starts put it in a ready hole in the layer. Its state is only the lowest that stayed whole.", "H*, with the layer, moves an atom of the slab by about 1.67 Å, so it doesn't simply lie on the face as that was cut.", "SiH2Cl*, with the layer, moves an atom of the slab by about 1.69 Å, so it doesn't simply lie on the face as that was cut.", "The top, with the layer, moves an atom of the slab by about 1.69 Å, so it doesn't simply lie on the face as that was cut."]}, "run_times": ["a search for a fragment's layers with the learned potential PET-MAD (113 atoms): 4,256 s on 16 vCPUs (AMD EPYC).", "anneals by molecular dynamics, and relaxations with a learned potential, and not DFT (100 atoms): 118 s on one shared H100.", "relaxations with a learned potential, and not DFT (100 atoms): 2 s on one shared H100.", "rev-vdW-DF2 relaxation of a slab in our DFT code, 3 runs (100 atoms): 91 to 137 s each on 16 vCPUs (AMD EPYC).", "rev-vdW-DF2 single point on a slab in our DFT code, with a search for lower electronic states, 3 runs (100 to 105 atoms): 46 to 359 s each on 16 vCPUs (AMD EPYC, Intel Xeon).", "a search for a fragment's poses with the learned potential PET-MAD (89 atoms): 133 s on 16 vCPUs (AMD EPYC).", "a search for a step's saddles with the learned potential PET-MAD, 2 runs (89 to 105 atoms): 1,253 to 1,661 s each on 16 vCPUs (AMD EPYC).", "a search for a fragment's poses among spectators with the learned potential PET-MAD (105 atoms): 882 s on 16 vCPUs (AMD EPYC).", "rev-vdW-DF2 search for a saddle and its ends in our DFT code, with the learned potential PET-MAD choosing the steps (105 atoms): 1,605 s on 16 vCPUs (Intel Xeon).", "r²SCAN+rVV10 single point on a slab in our DFT code, with a search for lower electronic states, 2 runs (100 to 105 atoms): 146 to 205 s each on 16 vCPUs (AMD EPYC, Intel Xeon).", "optB88-vdW single point on a slab in our DFT code, with a search for lower electronic states, 2 runs (100 to 105 atoms): 39 to 60 s each on 16 vCPUs (AMD EPYC).", "RPBE single point on a slab in our DFT code, with a search for lower electronic states, 2 runs (100 to 105 atoms): 41 to 54 s each on 16 vCPUs (AMD EPYC, Intel Xeon).", "rev-vdW-DF2 force constants of an adsorbate by finite differences in our DFT code (105 atoms): 522 s on 16 vCPUs (Intel Xeon)."]}